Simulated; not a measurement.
{"formula": "RbPbPS4", "space_group": "P2_12_12_1", "property": "Pockels effect", "method": {"name": "r²SCAN perturbation theory for χ⁽²⁾, the Raman tensors and the Born charges, and r²SCAN+rVV10 finite displacements for the vibrations at Γ, in a clamped cell at 0 K and at low optical frequency", "program": "The DFT code, with our own scripts for combining those by Veithen, Gonze and Ghosez's formula", "known_error": "The error of these figures isn't known, since our tests against measurement counted no such run."}, "notes": ["The values leave out spin–orbit coupling.", "The remaining notes are on the crystal's structure and ground state.", "The gap in r²SCAN+rVV10 is typically 20 to 30% too narrow, by our tests.", "With spin–orbit coupling a gap in r²SCAN+rVV10 is usually too narrow, so it needn't be nearer the real one than the gap without."], "caution": "Some of these results are doubtful; see the notes after them.", "structure": {"cell": {"a": 6.435, "b": 6.712, "c": 17.191}, "sites": [["Rb", "4a", 0.0114, 0.0045, 0.0423], ["Pb", "4a", 0.2117, 0.5262, 0.7302], ["P", "4a", 0.2191, 0.0114, 0.3476], ["S", "4a", 0.0438, 0.5062, 0.0866], ["S", "4a", 0.098, 0.7502, 0.8745], ["S", "4a", 0.1114, 0.2411, 0.8675], ["S", "4a", 0.1511, 0.0336, 0.2304]], "relaxed_in": "r²SCAN+rVV10", "starting_structure": "a measured one from the Crystallography Open Database"}, "values": {"largest_r_pm_per_V": null, "largest_n3r_pm_per_V": null, "largest_n3r_over_the_permittivity_along_the_field_pm_per_V": null}, "ground_state": {"method": "r²SCAN+rVV10", "program": "dft", "energy_above_hull_meV_per_atom": 0, "magnetic_order": "none"}, "notes_on_the_results": {"notes": ["This run failed a check, so its figures are only in these notes, as calculated, and aren't given as values. The polar vibrations' springs are so weak, above all that of the one at 8 cm⁻¹, that an error of 0.06 eV/Å² in the force constants could change the result by more than a quarter. That vibration's kinetic energy is 49% Pb, 31% S and 13% Rb.", "The electrons' response keeps r²SCAN's own gap, which is about 2.7 eV on its k-mesh, though a mesh can miss the band edges. The cell is clamped, as above its acoustic resonances, so the part that a piezoelectric strain adds is left out.", "r in pm/V, with its electrons' and its ions' parts in brackets, and x, y and z along a, b and c: r₄₁ = −1.15 (−0.13, −1.02), r₆₃ = +0.61 (−0.10, +0.71), r₅₂ = −0.13 (−0.12, −0.01), and symmetry gives the rest.", "The largest coefficient for any polarisation of the light and direction of the field is 1.15 pm/V, for light polarised at θ = 45° from z and φ = 90° from x, and a field along a. The clamped permittivity along that field is 17.0.", "Of that coefficient, taken as positive, the electrons give +0.13 pm/V and the ions +1.02. The ions' largest parts come from the vibrations at 45 cm⁻¹ (+1.53 pm/V, with its kinetic energy 83% on Pb and 13% on Rb), 94 cm⁻¹ (−0.41 pm/V, with 53% on S, 28% on Pb and 11% on Rb) and 109 cm⁻¹ (+0.39 pm/V, with 87% on S). An assumed error of 0.06 eV/Å² in the force constants could change the largest r by about 0.17 pm/V.", "The electrons' refractive index n at low frequency is 2.347 for light polarised along a, 2.271 along b and 2.010 along c. A field E changes the refractive index n by −n³rE/2.", "The product n³r reaches 11.3 pm/V, for about the same light and field as r.", "The ratio of n³r to the clamped permittivity along the field reaches 0.90 pm/V, for light polarised at θ = 90° from z and φ = 44° from x, and a field along c. There n is 2.310, the clamped permittivity is 8.33, and r is 0.61 pm/V, of which the electrons give −0.10 pm/V and the ions +0.71. The ions' largest parts come from the vibrations at 115 cm⁻¹ (−0.62 pm/V, with its kinetic energy 66% on S, 17% on P and 13% on Pb) and 104 cm⁻¹ (+0.46 pm/V, with 55% on S, 19% on P and 18% on Rb). With the force constants stiffer by an assumed error of 0.06 eV/Å², the r in the largest n³r over the permittivity would be about 0.47 pm/V. With them as much softer, it could change far more."]}, "run_times": {"this_property": ["r²SCAN DFPT Raman tensors and χ⁽²⁾ with their ground state (28 atoms, 32 k-points, further k-points of its own for the field's response): 10 min on 16 vCPUs (Intel Xeon).", "r²SCAN+rVV10 finite-difference Γ-point phonons with their ground state (28 atoms, 24 k-points): 8.9 min on 16 vCPUs (Intel Xeon).", "r²SCAN DFPT permittivity and Born charges with their ground state (28 atoms, 24 k-points, further k-points of its own for the field's response): 49 s on 16 vCPUs (AMD EPYC).", "Together these used 5.4 vCPU-hours."]}}